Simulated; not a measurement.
{"formula": "Gd2PuO6", "space_group": "Immm", "property": "band gap", "method": {"name": "HSE06, without phonons or spin–orbit coupling", "program": "dft", "known_error": "We have no test on such magnets, and in our tests on four magnetic dioxides of actinides HSE06 missed the measured gap by 0.3 eV on average."}, "notes": ["The least direct gap is taken within one spin.", "HSE06's band edges were sought on its k-mesh, at points where the ground state's bands lie at or near their edges, and where its own levels pointed to a narrower gap. So a place that symmetry doesn't fix is usually taken from those bands, and is only rough.", "Spin–orbit coupling, which is left out, splits a partly filled f shell, and may change this gap markedly.", "Coordinates of k are in the reciprocal axes of the conventional cell.", "The remaining notes are on the crystal's structure and ground state.", "A partly filled 5f shell has several states in r²SCAN, and a calculation can end in one that is up to 0.1 eV per atom above the lowest, with another gap and another ranking of the magnetic orders.", "r²SCAN puts the filled 5f levels of plutonium too high and the empty ones too low, so the real gap may be much wider than r²SCAN's, as it was by 1.5 to 2 eV in our tests of three dioxides.", "r²SCAN can choose the wrong magnetic order, or give one to a crystal that really has none."], "caution": "The crystal's structure or ground state is in some doubt; see the notes after the results.", "structure": {"cell": {"a": 3.894, "b": 5.381, "c": 11.039}, "sites": [["Gd", "4i", 0, 0, 0.3365], ["Pu", "2a", 0, 0, 0], ["O", "4h", 0, 0.2714, 0.5], ["O", "8l", 0, 0.24, 0.1536]], "relaxed_in": "r²SCAN", "starting_structure": "a calculated one, made by putting other elements into a structure from the Materials Project or the Crystallography Open Database and relaxing it with the learned potential PET-OMat"}, "values": {"band_gap_eV": 1.46, "gap_type": "indirect", "valence_top_at": "near k = (0.38, 0, 0)", "conduction_bottom_at": "zone-boundary point k = (0.5, 0, 0.5)", "least_direct_gap_eV": 1.56, "least_direct_gap_at": "near k = (0.38, 0, 0)", "band_gap_with_spin_orbit_eV": null}, "ground_state": {"method": "r²SCAN", "program": "dft", "energy_above_hull_meV_per_atom": 37, "band_gap_eV": 0.22, "band_gap_with_spin_orbit_eV": 0.23, "magnetic_order": "ferromagnetic"}, "notes_on_the_results": {"notes": ["Both edges belong to the majority spin.", "HSE06 with spin–orbit coupling isn't set up here for magnets. The change that the coupling makes in r²SCAN would leave a gap of 1.48 eV, but what it does to this partly filled shell there needn't hold in HSE06.", "The remaining notes are on the crystal's structure and ground state.", "Another structure of this formula, one built by analogy with a form of Ce₂ThO₆, in space group P-3m1, lies 18 meV per atom below the crystal.", "The ground state's moments on plutonium are the spins alone, without the orbital moments that spin–orbit coupling brings. The real moments on plutonium, and their order, may be quite different, or they may vanish.", "The gap depends on the magnetic order: on the k-points of the final runs in r²SCAN, an order with opposed spins at +2.0 meV per Gd or Pu atom has a gap about 0.3 eV wider than the given order's."]}, "run_times": {"this_property": ["HSE06 single point with band energies, 2 runs (9 atoms, 72 k-points, bands at 5 k-points, spin-polarised): 2.1 to 2.2 min each on 16 vCPUs (AMD EPYC).", "PBEsol+U single point, 6 runs (9 atoms, 32 k-points, spin-polarised): 5 to 10 s each on 4 vCPUs (AMD EPYC), summing to 48 s.", "PBEsol+U search for the lowest filling of the orbitals (9 atoms, 32 k-points, spin-polarised, light settings): 43 s on 4 vCPUs (AMD EPYC).", "Together these used 75 vCPU-minutes."]}}